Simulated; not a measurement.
{"formula": "Ba4Hf3O10", "space_group": "I4/mmm", "property": "surface energy and band edges", "of": {"face": "(1 0 5)", "termination": "half a plane of Ba2O, with O at 0.57 Å beneath it as cut"}, "method": {"name": "r²SCAN on a slab, with HSE06 for the band edges that are marked so", "program": "dft", "known_error": "In our tests on ten faces, ionisation energies were on average 0.4 eV off in HSE06 and 0.8 in r²SCAN, and up to 1.1 and 1.7 too low (MgO), and seven faces' affinities 0.3 and 0.4 eV off on average, and up to 0.9 and 1.2; the surface energy is untested."}, "notes": ["The band edges are the crystal's own, and leave out the face's states in the gap.", "The cut leaves half of one plane on each side, and a face that ends in a whole plane can have very different values.", "The cut breaks 23.5 Ba–O (2.66 to 2.97 Å) and 6.5 Hf–O (2.09 to 2.11 Å) bonds per nm², for the two new faces together.", "The slab is bare and stoichiometric. A learned potential (PET-OMat) chose its cut and starting positions, from which r²SCAN relaxed it, with its middle held. A reconstruction may have been missed.", "The values leave out spin–orbit coupling.", "The remaining notes are on the crystal's structure and ground state.", "The gap in r²SCAN is typically 20 to 30% too narrow, by our tests."], "caution": "Some of these results are doubtful; see the notes after them.", "structure": {"cell": {"a": 4.175, "c": 30.163}, "sites": [["Ba", "4e", 0, 0, 0.2963], ["Ba", "4e", 0, 0, 0.4312], ["Hf", "2a", 0, 0, 0], ["Hf", "4e", 0, 0, 0.1394], ["O", "4c", 0, 0.5, 0], ["O", "4e", 0, 0, 0.0693], ["O", "4e", 0, 0, 0.2082], ["O", "8g", 0, 0.5, 0.1386]], "relaxed_in": "r²SCAN", "starting_structure": "a calculated one from the Alexandria database", "slab": {"atoms": 170, "thickness_A": 17.2, "surface_cell": {"a": 8.35, "b": 18.46, "gamma": 96.5}}}, "values": {"surface_energy_J_per_m2": 1.51, "ionisation_energy_eV": 4.37, "electron_affinity_eV": 0.18, "ionisation_energy_hse06_eV": 5.0, "electron_affinity_hse06_eV": -0.19, "gap_at_face_eV": 2.41, "filled_surface_states_above_valence_top_eV": 0.54, "empty_surface_states_below_conduction_bottom_eV": 1.26, "tensile_surface_stress_averaged_over_directions_N_per_m": 0.7, "outer_atoms_move_out_from_slab_middle_A": {"O": -0.29, "Ba": -0.32}}, "ground_state": {"method": "r²SCAN", "program": "dft", "energy_above_hull_meV_per_atom": 0, "magnetic_order": "none"}, "notes_on_the_results": {"notes": ["The lowest of the face's empty states lies only 1.43 eV under the vacuum level, and so may reach well outside the face."]}, "run_times": {"this_property": ["The learned potential PET-OMat, first guess at the structure, which DFT may not use (17 atoms): 12 s on 4 vCPUs (Intel Xeon).", "The learned potential PET-OMat, screening and relaxations of candidate slabs, 4 runs: from 66 s (at most 128 atoms, 1 face) to 5.5 min (at most 128 atoms, 12 faces) on 16 vCPUs (AMD EPYC), summing to 14 min.", "r²SCAN relaxation in a fixed cell (17 atoms, 16 k-points, cell with vacuum, 6 steps): 16 s on 4 vCPUs (Intel Xeon Platinum 8488C).", "r²SCAN relaxation in a fixed cell, 5 runs (cell with vacuum): from 18 s (34 atoms, 16 k-points, 2 steps) to 3.4 min (170 atoms, 2 k-points, 7 steps) on 16 vCPUs (AMD EPYC), summing to 8.5 min.", "r²SCAN single point, 5 runs: from 8 s (17 atoms, 50 k-points) to 44 s (34 atoms, 25 k-points, cell with vacuum) on 4 vCPUs, summing to 1.8 min.", "r²SCAN single point, 7 runs: from 17 s (34 atoms, 42 k-points) to 3.8 min (170 atoms, 6 k-points, cell with vacuum) on 16 vCPUs (AMD EPYC), summing to 9.1 min.", "r²SCAN single point with band energies, 3 runs (cell with vacuum): from 24 s (34 atoms, 25 k-points, bands at 23 k-points) to 4.1 min (170 atoms, 6 k-points, bands at 11 k-points) on 16 vCPUs (AMD EPYC), summing to 7.7 min.", "r²SCAN single point with band energies (17 atoms, 25 k-points, bands at 1 k-point): 10 s on 4 vCPUs (AMD EPYC).", "HSE06 single point with band energies (17 atoms, 25 k-points, bands at 3 k-points): 32 s on 16 vCPUs (AMD EPYC).", "HSE06 single point (17 atoms, 9 k-points, cell with vacuum): 35 s on 16 vCPUs (AMD EPYC).", "HSE06 single point, 2 runs (cell with vacuum): 23 min (85 atoms, 3 k-points) and 31 min (102 atoms, 2 k-points) on 32 vCPUs (AMD EPYC).", "Together these used 40 vCPU-hours.", "These runs were for 3 cuts of its faces together."]}}